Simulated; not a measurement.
{"formula": "Bi2O3", "space_group": "P2_1/c", "property": "point defect", "of": {"defect": "interstitial O"}, "method": {"name": "r²SCAN supercell at one k-point, searched from several starting structures in PBEsol, corrected for its size, and set against HSE06's band edges", "program": "VASP 6.6.1, with our DFT code for the band edges and the permittivity, and pydefect 0.10.1 for the correction", "known_error": "This sort of defect wasn't checked systematically, but donors' levels deeper than 0.1 eV were 0.4 eV from measured ones on average, and anion vacancies' 0.6 eV; formation energies were 0.5 eV off for Schottky and Frenkel pairs, nearly all in halides, and a like calculation of neutral oxygen vacancies was 0.8 eV off."}, "notes": ["Charges from +2 to −2 were calculated, in a supercell of 60 atoms whose images lie 10.1 Å apart. There, at one mean-value k-point, away from Γ, VASP relaxed 19 defect structures with PBEsol, and then, with r²SCAN, the best at each charge that the defect held. A relaxation stops, often at its first step in the second functional, once it is predicted to gain under 4 meV more in the first or 8 meV in the second, and that gain is counted. One that runs out of steps may have up to 50 meV left. The size correction (after Kumagai and Oba) uses a static permittivity of 22 to 42 by axis.", "Each charge's spin was chosen in PBEsol, at a k-point that splits degenerate levels, so a higher one may be the true one. Only its likeliest places were calculated, so a lower one may have been missed. Only the nearest neighbours are listed, so longer bonds may be left out. In such a compound of Bi, HSE06's gap may be too wide as well as too narrow, and the levels' depths err with it. The edges' error also passes into the formation energies of charged states, and of those with a shallow or localised carrier.", "The remaining notes are on the crystal's structure and ground state.", "With spin–orbit coupling a gap in r²SCAN is usually too narrow, so it needn't be nearer the real one than the gap without."], "structure": {"cell": {"a": 5.869, "b": 8.224, "c": 7.514, "beta": 112.92}, "sites": [["Bi", "4e", 0.0239, 0.1822, 0.3624], ["Bi", "4e", 0.4588, 0.5418, 0.723], ["O", "4e", 0.2321, 0.5287, 0.991], ["O", "4e", 0.265, 0.5478, 0.373], ["O", "4e", 0.2771, 0.1964, 0.2086]], "relaxed_in": "r²SCAN", "starting_structure": "a measured one from the Crystallography Open Database"}, "values": {"host_band_gap_eV": 3.37, "stable_charges": [2, 0, -2], "transition_levels": [{"charges": "+2/0", "above_valence_band_eV": 0.91, "below_conduction_band_eV": 2.46}, {"charges": "0/-2", "above_valence_band_eV": 1.13, "below_conduction_band_eV": 2.24}], "formation_energy_with_fermi_level_at_valence_band_top_eV": {"+2": 0.45, "+1": 1.64, "0": 2.27, "-2": 4.52}, "formation_energy_with_fermi_level_in_mid_gap_eV": 1.15, "growth_for_these_energies": {"favours_the_defect": "most", "chemical_potentials_from_elements_at_0_K_eV": {"O": -1.1}, "in_equilibrium_with": ["O₂ gas at 1000 K and 1 bar"]}, "opposite_growth": {"chemical_potentials_from_elements_at_0_K_eV": {"O": -2.14}, "in_equilibrium_with": ["elemental Bi"], "adds_to_formation_energy_eV": 1.04}, "capture_of_a_carrier": {"charge_before": 2, "captures": "electron", "zero_phonon_line_eV": 2.17, "relaxation_energy_eV": 0.78, "mean_phonon_energy_meV": 51, "huang_rhys_factor": 15.3, "classical_barrier_to_nonradiative_capture_eV": 0.63, "emission_peak_if_radiative_eV": 1.4, "emission_width_at_300_K_eV": 0.54}}, "ground_state": {"method": "r²SCAN", "program": "our DFT code", "energy_above_hull_meV_per_atom": 0, "magnetic_order": "none"}, "notes_on_the_results": {"notes": ["Aligned by the mean electrostatic potential, HSE06's valence-band top lies 0.45 eV below r²SCAN's, and its conduction-band bottom 0.18 eV above r²SCAN's, whose gap is 2.74 eV with the supercell's settings. These values leave out spin–orbit coupling, which narrows the ground state's gap by 0.28 eV. Unless it is said below, a deep level stays put while those edges move, so its depth changes by that edge's shift.", "The level (+2/0) takes more than one electron at once (negative U), and there the charge +1 lies 0.29 eV higher. The level (0/−2) takes more than one electron at once (negative U), and there the charge −1 lies 0.10 eV higher with its hole self-trapped (and its self-interaction taken out).", "At a charge of −2, it has 2 Bi at 2.11 to 2.44 Å, and one O atom has moved 1.2 Å away from it. At a charge of 0, it has 1 O at 1.46 Å. At a charge of +2, it has 2 Bi at 2.05 to 2.09 Å.", "From its element at 0 K, whatever else that would form, it costs 1.10 eV less.", "At a charge of +2 the defect can capture an electron from the conduction-band bottom, which frees 2.17 eV. The atoms then move, by 3.1 amu^½ Å in mass-weighted distance, and give 0.78 eV to phonons, so the emission peaks at 1.40 eV. Of that relaxation, 0.20 eV is the correction for the cell's size, mostly for the ions' polarisation beyond it. The motion and its forces are only those within the cell. By the forces that set off that motion, the phonons' mean energy is 51 meV, and so the Huang–Rhys factor is 15. That makes the band 0.47 eV wide at half its height in the cold, and 0.54 eV at 300 K. The two states' parabolas cross 0.63 eV up, which is the classical barrier to capture without light. Any error in HSE06's gap passes into these energies. This capture is at the level (+2/+1), 1.20 eV above the valence-band top and 2.17 eV below the conduction-band bottom. That isn't among the levels above, since the state at a charge of +1 misses being stable by 0.29 eV where it comes nearest. In that state, with one unpaired electron and 76% of the atoms' spin on four O and one Bi, it has 2 Bi at 2.03 to 2.19 Å. Stiff modes rule the phonons' mean energy, so the Huang–Rhys factor is a lower bound. In our tests in GaN, this method's emission peaks were 0.15 to 0.9 eV too low.", "With the Fermi level at the valence-band top, the formation energy is 3.50 eV at a charge of −1. By these runs that charge is never stable.", "O₂ is taken as no richer than at 1000 K and 1 bar, and all else is at 0 K. With the Fermi level less than 1.11 eV below the conduction-band bottom its energy is below zero, so it would form until it had pushed the Fermi level back.", "The remaining notes are on the crystal's structure and ground state.", "Without spin–orbit coupling, a wide gap in r²SCAN of an oxide of Bi is typically within about 10% of the measured edge of absorption."]}, "run_times": {"this_property": ["Our DFT code, r²SCAN single point (20 atoms, 36 k-points): 8 s on 4 vCPUs (Intel Xeon).", "Our DFT code, HSE06 single point with band energies (20 atoms, 36 k-points, bands at 4 k-points): 87 s on 16 vCPUs (AMD EPYC).", "Our DFT code, r²SCAN single point with band energies (20 atoms, 60 k-points, bands at 4 k-points): 14 s on 4 vCPUs (Intel Xeon).", "Our DFT code, r²SCAN DFPT Γ-point phonons, permittivity and Born charges with their ground state (20 atoms, 48 k-points, 48-point k-mesh for the density and further k-points of its own for the field's response): 55 s on 16 vCPUs (AMD EPYC).", "pydefect, finite-size charge corrections, 27 runs: 2 to 5 s each on 4 vCPUs (AMD EPYC), summing to 77 s.", "Its runs, timed or not, include those on the perfect crystal, and any on an element, but not those behind its hull of competing phases."]}}